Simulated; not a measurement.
{"formula": "SrMg3Au", "space_group": "P2_1/m", "property": "optical response and colour of a metal", "method": {"name": "r²SCAN", "program": "dft", "known_error": "In our tests on 21 metals, its reflectance near 633 nm missed the measured one by 4 percentage points in the median, but by 19 to 28 in copper, TiN and AuAl₂, and in an earlier test by 38 in VN."}, "notes": ["The spectrum is that of independent particles, without local fields or spin–orbit coupling. The free electrons' damping isn't calculated, but taken as 0.1 eV. The transitions between bands are smeared by 0.1 eV, and their lifetimes, which would smooth peaks and dips, are left out.", "A reflectance is a flat surface's at normal incidence, and the colour is that of its mirror reflection in daylight. They and ε are means over polarisations. The film is free-standing and has that mean ε, and the sunlight is AM1.5G. The sphere is far smaller than the wavelength, and a value for a range is a mean over photon energy.", "r²SCAN puts the filled d bands of Au too high, so any transitions from them begin too low, in a true metal by some tenths of an eV.", "The lowest plasmon is taken as the first energy at which ε₁ rises through zero with an ε₂ under 2, or under 5 if that zero is sharp. The strongest peak of energy loss can lie far higher. Over 8 eV ε₁ often grazes zero, so the plasmon can be many eV wide, and another zero could have counted. Its energy hasn't been tested against measurement."], "values": {"unscreened_plasma_energy_of_free_electrons_eV": 4.37, "least_unscreened_plasma_energy_over_polarisations_eV": 3.87, "polarisation_of_plasmon_and_onset": "in the direction in which the crystal conducts best", "lowest_plasmon_eV": 9.27, "interband_onset_eV": null, "reflectance_percent": {"450 nm": 70, "550 nm": 71, "633 nm": 73, "650 nm": 73}, "permittivity_at_633_nm": {"ε1": -14, "ε2": 13}, "interband_ε2": {"0.5 eV": 108, "0.75 eV": 58, "1 eV": 36, "1.25 eV": 23, "1.5 eV": 18, "2 eV": 12, "3 eV": 5.1, "5 eV": 2.0}, "plasmonic_quality_−ε1/ε2_at_633_nm": 1.1, "colour_CIELAB": {"L*": 88, "a*": 1, "b*": 1, "C*": 1}, "sunlight_absorbed_by_an_opaque_piece_percent": 25, "daylight_through_a_10_nm_film_percent": 32, "width_of_hyperbolic_range_eV": 0.0, "absorption_of_a_small_sphere_in_water_um2_per_um3": {"400 to 700 nm": 21, "700 to 1350 nm": 3.9}, "mean_interband_ε2_from_800_to_2500_nm": 43}, "structure": {"cell": {"a": 5.935, "b": 6.188, "c": 7.567, "beta": 112.84}, "sites": [["Sr", "2e", 0.0735, 0.25, 0.369], ["Mg", "2e", 0.0499, 0.25, 0.883], ["Mg", "4f", 0.4736, 0.5055, 0.1994], ["Au", "2e", 0.6603, 0.25, 0.5361]], "relaxed_in": "r²SCAN", "starting_structure": "a calculated one from the Alexandria database"}, "ground_state": {"method": "r²SCAN", "program": "dft", "energy_above_hull_meV_per_atom": 63, "magnetic_order": "none"}, "notes_on_the_results": {"notes": ["The free electrons' plasma energy is 4.37 eV (5.1 nearly perpendicular to the ab plane, 4.0 along b and 3.9 at 3° from a). The plasmon is given for light polarised in the direction in which the crystal conducts best. With the transitions between bands, the lowest plasmon lies at 9.27 eV, where that polarisation's ε₁ rises through zero and ε₂, with the free electrons' part, is 0.68.", "For light polarised in the direction in which the crystal conducts best, the ε₂ of the transitions between bands is already over 1 at 0.3 eV, the lowest energy that is looked at, so no onset is given. A clear window, in which it stays under 1 just above the plasmon, is looked for only where the plasmon lies under 5 eV.", "At 633 nm, depending on the polarisation, the reflectance runs from 71 to 75%, a contrast of 4 points.", "Between 0.5 and 5 eV, a small sphere of it in water absorbs with its most prominent peak at 4.36 eV, where its cross-section for each volume is 191 μm² per μm³ and ε is −3.8 + 2.2i for the polarisation that absorbs most. The sphere's plasmon needs ε₁ near −3.5 and a small ε₂."]}, "run_times": {"this_property": ["r²SCAN single point with independent-particle optics (10 atoms, 240 k-points, 120-point k-mesh for the optics, 142 bands, k·p interpolation between the k-points): 44 s on 16 vCPUs (AMD EPYC)."]}}